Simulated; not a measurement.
{"formula": "Rb2NaU2O7", "space_group": "Cmcm", "property": "relaxed structure and formation energy", "method": {"name": "r²SCAN+U (U = 1 eV on uranium)", "program": "dft", "known_error": "On oxides and halides of Ce and uranium in our tests, it missed measured formation enthalpies by 0.04 eV per atom on average."}, "notes": ["A learned potential took the relaxation's first steps, and DFT finished it. No distortion of lower symmetry was looked for, except any that an order of spins or orbitals brings, so the crystal may be unstable against one.", "The values with spin–orbit coupling rest on a further run, with no atom moved and the spins started along c. All the others leave it out.", "The hull is built from a list of measured and predicted phases of these elements, in the same method. Most of those were relaxed by a learned potential and then loosely by DFT, which in a few left the potential's cell as it was.", "The energies of the metals with a U, and of O₂, F₂ and Cl₂, each have a shift that is fitted to measured formation enthalpies.", "A label such as Rb1 counts that element's sites, in the structure's order.", "The formation energy is relative to bcc Rb, bcc Na, uranium's fitted energy and O₂'s fitted energy.", "Our list of phases has no other structure of this formula, so none was compared.", "The moments on uranium are the spins alone, without the orbital moment, which opposes the spin and is usually as large or larger. The real moments on uranium, and their order, may be quite different, or they may vanish.", "Uranium has no stable isotope, so this crystal is radioactive.", "The formation energy isn't corrected for spin–orbit coupling.", "In our tests on UO₂, CeO₂ and CeF₃, the gap in r²SCAN+U was about 1 to 3 eV too narrow (against the measured gaps in Chen and Kaltsoyannis, J. Phys. Chem. C 126, 11426, 2022; Lukens et al., Chemical Science, 2023; and Itoh et al., Journal of Luminescence, 2009).", "With spin–orbit coupling a gap in r²SCAN+U is usually too narrow, so it needn't be nearer the real one than the gap without.", "r²SCAN+U can choose the wrong magnetic order, or give one to a crystal that really has none.", "With a U, an order of the f orbitals can distort a crystal far more than it really does."], "caution": "Some of these results are doubtful; see the notes after them.", "values": {"formation_energy_eV_per_atom": -2.882, "energy_above_hull_meV_per_atom": 66, "band_gap_eV": 1.35, "gap_is_direct": false, "least_direct_gap_eV": 1.39, "density_g_per_cm3": 6.19, "volume_Å3_per_atom": 17.49, "magnetic_order": "ferromagnetic", "kind_of_order_is_decided_in_this_method": true, "net_moment_μB_per_formula_unit": 1.0, "band_gap_with_spin_orbit_eV": 1.1, "dimensions_of_bonding": 3, "is_polar": false, "nearest_neighbours_Å": {"U–O": 1.96, "Na–O": 2.8, "Rb–O": 2.86}, "neighbours": {"Rb1 and Rb2": "9 O at 2.86 to 3.16 Å", "Na": "12 O at 2.80 to 3.13 Å [NaO₁₂ cuboctahedron]", "U1": "6 O (1 at 1.98, 1 at 2.17 and 4 at 2.20 Å) [UO₆ octahedron, uneven bonds]", "U2": "6 O (1 at 1.96, 1 at 2.06 and 4 at 2.12 Å) [UO₆ octahedron]", "O1 and O3": "1 U at 1.96 to 1.98 Å and 5 Rb at 2.86 to 3.06 Å", "O2": "2 U at 2.06 and 2.17 Å (180° apart) and 4 Na (2 at 3.05 and 2 at 3.06 Å)", "O4": "2 U at 2.12 and 2.20 Å (175° apart), 2 Na at 2.80 and 3.13 Å and 2 Rb at 3.13 and 3.16 Å"}, "shortest_distances_of_other_pairs_Å": {"Na–U": 3.58, "Rb–U": 3.75}, "lowest_mixture_of_other_formulas": [{"formula": "RbUO3", "space_group": "Pm-3m", "share_of_atoms": 0.417, "formation_energy_eV_per_atom": -3.158, "structure_is_from": "the Materials Project"}, {"formula": "Na2UO4", "space_group": "Pbam", "share_of_atoms": 0.292, "formation_energy_eV_per_atom": -2.785, "structure_is_from": "the Materials Project"}, {"formula": "Rb2UO4", "space_group": "I4/mmm", "share_of_atoms": 0.292, "formation_energy_eV_per_atom": -2.81, "structure_is_from": "the Materials Project"}], "energy_above_that_mixture_meV_per_atom": 66}, "structure": {"cell": {"a": 6.106, "b": 22.563, "c": 6.095}, "sites": [["Rb", "4c", 0, 0.0585, 0.25], ["Rb", "4c", 0, 0.4411, 0.25], ["Na", "4c", 0, 0.2406, 0.25], ["U", "4c", 0, 0.6555, 0.25], ["U", "4c", 0, 0.8427, 0.25], ["O", "4c", 0, 0.5677, 0.25], ["O", "4c", 0, 0.7515, 0.25], ["O", "4c", 0, 0.9294, 0.25], ["O", "16h", 0.2428, 0.16, 0.5011]], "relaxed_in": "r²SCAN+U (U = 1 eV on uranium)", "before_relaxation": {"source": "a calculated one from the Alexandria database", "space_group": "I4/mmm", "cell": {"a": 4.328, "c": 22.848}, "sites": [["Rb", "4e", 0, 0, 0.1911], ["Na", "2a", 0, 0, 0], ["U", "4e", 0, 0, 0.4072], ["O", "2b", 0, 0, 0.5], ["O", "4e", 0, 0, 0.3204], ["O", "8g", 0, 0.5, 0.0894]]}}, "notes_on_the_results": {"notes": ["The crystal's relaxation began in space group I4/mmm with 12 atoms in the primitive cell, and didn't keep that symmetry.", "Through its 12 O, Na shares faces with 4 Na and 8 U, and corners with 4 Na. Through its 6 O, each U shares faces with 4 Na, and corners with 5 U (U–O–U 175 to 180°). That count leaves out Rb.", "Occupations of the f shells' natural orbitals, out of 1 for each spin, with U = 1 eV on uranium: U2, majority 0.35, 0.26 × 2, 0.14 × 2, 0.12, 0.00 and minority 0.34, 0.25 × 2, 0.14 × 2, 0.12, 0.00; U1, majority 1.00, 0.29, 0.19 × 2, 0.09 × 2, 0.07 and minority 0.22, 0.15 × 2, 0.09 × 2, 0.07, 0.00. These 5f orbitals are found without spin–orbit coupling, which would mix them, so the real states are combinations of them.", "The electrons with a U may settle in several states, and this is the lowest that a search found in this cell. The orbitals with a U have less symmetry than the starting structure, and the atoms were free to follow.", "The band gap runs from the top of the valence bands at the zone-boundary point k = (0.5, 0.5, 0.5) in the majority spin to the bottom of the conduction bands at the zone-boundary point k = (0, 1, 0) in the other. The least direct gap within one spin lies at the zone-boundary point k = (0, 1, 0). Here k is in the reciprocal axes of the conventional cell."]}, "run_times": {"relaxation_and_ground_state": ["The learned potential PET-OMat, first guess at the structure, which DFT may not use (12 atoms): 9 s on 4 vCPUs (AMD EPYC).", "r²SCAN+U single point, 13 runs: from 18 s (12 atoms, 128 k-points, light settings) to 3.6 min (12 atoms, 100 k-points, spin-polarised, light settings) on 4 vCPUs (Intel Xeon), summing to 16 min.", "r²SCAN+U single point, 10 runs (spin-polarised): from 18 s (12 atoms, 512 k-points) to 1.9 min (24 atoms, 225 k-points) on 16 vCPUs, summing to 7.8 min.", "r²SCAN+U search for the lowest filling of the orbitals, 2 runs (spin-polarised, light settings): 38 s (24 atoms, 9 k-points) and 2.8 min (12 atoms, 25 k-points) on 4 vCPUs (Intel Xeon).", "r²SCAN+U relaxation, 3 runs (spin-polarised): from 67 s (24 atoms, 48 k-points, 7 steps) to 6.5 min (24 atoms, 48 k-points, 17 steps) on 16 vCPUs, summing to 9.8 min.", "r²SCAN+U single point with band energies, 3 runs (24 atoms, spin-polarised): from 16 s (24 k-points, bands at 13 k-points) to 1.8 min (100 k-points, bands at 47 k-points) on 16 vCPUs, summing to 2.5 min.", "r²SCAN+U+SOC single point with band energies, 2 runs (24 atoms, 24 k-points): 1.7 min (bands at 13 k-points) and 19 min (with a search for the band edges over many further k-points) on 16 vCPUs.", "Together these used 12 vCPU-hours."]}}